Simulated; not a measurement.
{"material": "Al0.83Sc0.17N with O on 12.5% of the anion sites and compensating vacancies on 4.17% of the cation sites, stress-free", "series": ["Wurtzites with 6 O on anion sites and 2 cation vacancies, in a cell of 48 formula units, stress-free: the host changes", "Al0.83Sc0.17N with 3n O on anion sites and n cation vacancies, in a cell of 48 formula units, stress-free: the number n changes"], "method": "Plane-wave PAW DFT in our DFT code, with static nuclei, in a neutral periodic cell of 48 formula units, Al38Sc8N42O6. Structures were searched with the learned potential PET-MAD, which also proposed the steps, and relaxed on r²SCAN+rVV10's forces at the k-point (¼, ¼, ¼). Values in r²SCAN, PBEsol and LDA are each relaxed again in that functional, on its own lattice, and HSE06's are single points on the r²SCAN+rVV10 structures. Energies, gaps and charges are taken on four k-points that include Γ, after a search for lower electronic states, which also tries spin in the main method, and in the others if the gap is narrow. A gap is between the last filled and the first empty level there, a defect's included. The smooth cutoff is centred at 570 eV, or 510 eV in HSE06. The cell's size and c/a are free, and it keeps its hexagonal or cubic shape. The cations are in one fixed quasi-random arrangement. Coordinations are Hoppe's effective ones, with their weighted bond lengths. PET-MAD tried each compensating vacancy or guest anion on each site in turn, separately in each stress-free phase. The layered structure is the wurtzite's own cell, relaxed with each column's mean buckling held at zero, so it needn't be a minimum. Rock salt and zinc blende have a quasi-random arrangement of their own. Two cells' levels are lined up by the mean electrostatic potential at their N atoms. There is no vibrational, surface or interface energy.", "known_errors": ["The checks against measurements give mean differences, for r²SCAN+rVV10 unless another method is named. Our marks were set beforehand. A value's is in brackets, and changes between compositions or stresses have to be within 50% of their size, with 80% going the right way.", "The lattice constant a, against AlScN and GaScN films: 0.8% off on 13 values (mark 1%); the changes are 31% off; 9 of 9 go the right way. This met our marks.", "The ratio c/a, against AlScN, AlBN, GaScN and ZnMgO films: 0.9% off on 20 values (mark 1.5%); the changes are 33% off; 12 of 12 go the right way. This met our marks.", "The HSE06 gap, against AlScN, AlBN, AlYN and ZnMgO films: 12% off on 13 values (mark 10%); the changes are 39% off; 7 of 8 go the right way. This missed our marks.", "The dopant's share past which rock salt is lower than wurtzite, against where it first appears in films: 33% off on 4 values (mark 25%). This missed our marks. It's 49% against 35 to 40% in AlScN, 37% against 58% in ZnMgO, and 19% against 30% in AlCrN.", "Other dopants weren't checked, nor the effects of vacancies or strain.", "VASP's r²SCAN+rVV10 differs by 1% on 7 energies (of 339 meV per formula unit on average).", "In undoped crystals, on 33 energies (of 350 meV per formula unit on average), the differences from the RPA are 3% for r²SCAN+rVV10, 5% for r²SCAN, 9% for PBEsol, 6% for LDA and 4% for HSE06.", "A doped cell's stress-free phases are searched twice, the second time harder. So a lower form may remain.", "Another quasi-random arrangement of the dopants changed 36 energies between phases by 5% on average, and 27 meV per formula unit at most."], "energy_over_the_wurtzite_phase_meV_per_formula_unit": {"layered hexagonal (held flat)": {"r²SCAN+rVV10": 125.3, "r²SCAN": 135.8, "PBEsol": 90.6, "LDA": 82.0, "HSE06": 125.4, "methods_agree_on_the_sign": "yes"}, "rock salt": {"r²SCAN+rVV10": 184.3, "r²SCAN": 227.3, "PBEsol": 106.4, "LDA": 84.0, "HSE06": 192.2, "methods_agree_on_the_sign": "yes"}, "zinc blende": {"r²SCAN+rVV10": 68.4, "r²SCAN": 70.1, "PBEsol": 66.0, "LDA": 66.6, "HSE06": 75.0, "methods_agree_on_the_sign": "yes"}}, "lowest_of_these": {"r²SCAN+rVV10": "wurtzite", "r²SCAN": "wurtzite", "PBEsol": "wurtzite", "LDA": "wurtzite", "HSE06": "wurtzite"}, "changes": {"from": "AlN with Sc on 16.7% of the cation sites, stress-free", "the layered hexagonal (held flat) phase's energy over the wurtzite phase's, in meV per formula unit": {"r²SCAN+rVV10": -17.4, "r²SCAN": -17.5, "PBEsol": -14.7, "LDA": -16.0, "HSE06": -15.2, "methods_agree_on_the_sign": "yes"}, "the rock salt phase's energy over the wurtzite phase's, in meV per formula unit": {"r²SCAN+rVV10": -22.1, "r²SCAN": -22.8, "PBEsol": -12.0, "LDA": -15.6, "HSE06": -12.1, "methods_agree_on_the_sign": "yes"}, "the zinc blende phase's energy over the wurtzite phase's, in meV per formula unit": {"r²SCAN+rVV10": -7.7, "r²SCAN": -5.7, "PBEsol": -4.7, "LDA": -6.0, "HSE06": -5.3, "methods_agree_on_the_sign": "yes"}, "the wurtzite phase's gap, in eV": {"r²SCAN+rVV10": -0.77, "r²SCAN": -0.78, "PBEsol": -0.67, "LDA": -0.67, "HSE06": -0.73, "methods_agree_on_the_sign": "yes"}, "the wurtzite phase's last filled and first empty levels, in eV": {"HSE06": [0.75, 0.01]}}, "phases": {"wurtzite": {"search": "PET-MAD relaxed 419 starts, of which 391 kept this phase, and r²SCAN+rVV10 refined 8.", "r²SCAN+rVV10": {"a_A": 3.185, "c_A": 4.966, "c_over_a": 1.559, "mean_u": 0.3907, "least_and_most_buckling_of_a_column_A": [0.29, 0.65], "volume_per_cation_site_A3": 21.82, "by_element": {"Al": {"coordination": 4.0, "bond_A": 1.884, "bader_charge_e": 2.5}, "Sc": {"coordination": 4.0, "bond_A": 2.061, "bader_charge_e": 1.91}, "N": {"coordination": 3.8, "bond_A": 1.91, "bader_charge_e": -2.39}, "O": {"coordination": 2.8, "bond_A": 1.835, "bader_charge_e": -1.68}}}, "r²SCAN": {"a_A": 3.189, "c_A": 4.977}, "PBEsol": {"a_A": 3.194, "c_A": 4.964}, "LDA": {"a_A": 3.17, "c_A": 4.917}, "gap_eV": {"r²SCAN+rVV10": 3.49, "r²SCAN": 3.5, "PBEsol": 3.07, "LDA": 3.06, "HSE06": 4.43}, "lowest_sites_found": [{"what": "cation vacancy", "bonded_sites": ["N", "O", "O", "O"], "nearest_vacancy_A": 5.5}, {"what": "cation vacancy", "bonded_sites": ["N", "O", "O", "O"], "nearest_vacancy_A": 5.5}, {"what": "O", "bonded_sites": ["Al", "Al", "Al", "vacancy"], "nearest_vacancy_A": 1.9}, {"what": "O", "bonded_sites": ["Al", "Al", "Al", "vacancy"], "nearest_vacancy_A": 1.9}, {"what": "O", "bonded_sites": ["Al", "Al", "Sc", "vacancy"], "nearest_vacancy_A": 1.9}, {"what": "O", "bonded_sites": ["Al", "Al", "Sc", "vacancy"], "nearest_vacancy_A": 1.9}, {"what": "O", "bonded_sites": ["Al", "Al", "Sc", "vacancy"], "nearest_vacancy_A": 1.9}, {"what": "O", "bonded_sites": ["Al", "Al", "Sc", "vacancy"], "nearest_vacancy_A": 1.9}]}, "layered hexagonal (held flat)": {"r²SCAN+rVV10": {"a_A": 3.36, "c_A": 4.194, "c_over_a": 1.248, "mean_u": 0.5, "least_and_most_buckling_of_a_column_A": [0.0, 0.0], "volume_per_cation_site_A3": 20.5, "by_element": {"Al": {"coordination": 4.6, "bond_A": 1.947, "bader_charge_e": 2.52}, "Sc": {"coordination": 4.9, "bond_A": 2.089, "bader_charge_e": 1.9}, "N": {"coordination": 4.5, "bond_A": 1.97, "bader_charge_e": -2.4}, "O": {"coordination": 3.4, "bond_A": 1.923, "bader_charge_e": -1.71}}}, "r²SCAN": {"a_A": 3.364, "c_A": 4.202}, "PBEsol": {"a_A": 3.37, "c_A": 4.19}, "LDA": {"a_A": 3.345, "c_A": 4.148}, "gap_eV": {"r²SCAN+rVV10": 2.93, "r²SCAN": 2.94, "PBEsol": 2.48, "LDA": 2.44, "HSE06": 3.87}, "last_filled_and_first_empty_levels'_shifts_from_the_wurtzite_phase_eV": {"HSE06": [0.37, -0.2]}}, "rock salt": {"search": "PET-MAD relaxed 411 starts, of which 411 kept this phase, and r²SCAN+rVV10 refined 17.", "r²SCAN+rVV10": {"a_A": 4.122, "volume_per_cation_site_A3": 17.51, "by_element": {"Al": {"coordination": 5.8, "bond_A": 2.029, "bader_charge_e": 2.54}, "Sc": {"coordination": 5.9, "bond_A": 2.134, "bader_charge_e": 1.91}, "N": {"coordination": 5.7, "bond_A": 2.045, "bader_charge_e": -2.42}, "O": {"coordination": 4.7, "bond_A": 2.029, "bader_charge_e": -1.71}}}, "r²SCAN": {"a_A": 4.127}, "PBEsol": {"a_A": 4.127}, "LDA": {"a_A": 4.092}, "gap_eV": {"r²SCAN+rVV10": 2.81, "r²SCAN": 2.83, "PBEsol": 2.3, "LDA": 2.25, "HSE06": 3.7}, "last_filled_and_first_empty_levels'_shifts_from_the_wurtzite_phase_eV": {"HSE06": [0.12, -0.61]}, "lowest_sites_found": [{"what": "cation vacancy", "bonded_sites": ["N", "N", "N", "O", "O", "O"], "nearest_vacancy_A": 7.7}, {"what": "cation vacancy", "bonded_sites": ["N", "N", "N", "O", "O", "O"], "nearest_vacancy_A": 7.7}, {"what": "O", "bonded_sites": ["Al", "Al", "Al", "Sc", "Sc", "vacancy"], "nearest_vacancy_A": 2.1}, {"what": "O", "bonded_sites": ["Al", "Al", "Al", "Sc", "Sc", "vacancy"], "nearest_vacancy_A": 2.1}, {"what": "O", "bonded_sites": ["Al", "Al", "Al", "Al", "Sc", "vacancy"], "nearest_vacancy_A": 2.1}, {"what": "O", "bonded_sites": ["Al", "Al", "Al", "Al", "Al", "vacancy"], "nearest_vacancy_A": 2.1}, {"what": "O", "bonded_sites": ["Al", "Al", "Al", "Al", "Sc", "vacancy"], "nearest_vacancy_A": 2.1}, {"what": "O", "bonded_sites": ["Al", "Al", "Al", "Al", "Al", "vacancy"], "nearest_vacancy_A": 2.1}]}, "zinc blende": {"search": "PET-MAD relaxed 411 starts, of which 411 kept this phase, and r²SCAN+rVV10 refined 6.", "r²SCAN+rVV10": {"a_A": 4.43, "volume_per_cation_site_A3": 21.73, "by_element": {"Al": {"coordination": 4.0, "bond_A": 1.888, "bader_charge_e": 2.49}, "Sc": {"coordination": 4.1, "bond_A": 2.069, "bader_charge_e": 1.9}, "N": {"coordination": 3.8, "bond_A": 1.912, "bader_charge_e": -2.38}, "O": {"coordination": 2.7, "bond_A": 1.848, "bader_charge_e": -1.66}}}, "r²SCAN": {"a_A": 4.436}, "PBEsol": {"a_A": 4.437}, "LDA": {"a_A": 4.401}, "gap_eV": {"r²SCAN+rVV10": 3.25, "r²SCAN": 3.28, "PBEsol": 2.74, "LDA": 2.76, "HSE06": 4.0}, "last_filled_and_first_empty_levels'_shifts_from_the_wurtzite_phase_eV": {"HSE06": [-0.56, -0.99]}, "lowest_sites_found": [{"what": "cation vacancy", "bonded_sites": ["N", "O", "O", "O"], "nearest_vacancy_A": 3.1}, {"what": "cation vacancy", "bonded_sites": ["N", "O", "O", "O"], "nearest_vacancy_A": 3.1}, {"what": "O", "bonded_sites": ["Al", "Al", "Al", "vacancy"], "nearest_vacancy_A": 1.9}, {"what": "O", "bonded_sites": ["Al", "Al", "Sc", "Sc"], "nearest_vacancy_A": 4.8}, {"what": "O", "bonded_sites": ["Al", "Al", "Sc", "vacancy"], "nearest_vacancy_A": 1.9}, {"what": "O", "bonded_sites": ["Al", "Al", "vacancy", "vacancy"], "nearest_vacancy_A": 1.9}, {"what": "O", "bonded_sites": ["Al", "Sc", "Sc", "vacancy"], "nearest_vacancy_A": 1.9}, {"what": "O", "bonded_sites": ["Al", "Al", "Al", "vacancy"], "nearest_vacancy_A": 1.9}]}}, "r²SCAN+rVV10_structure_of_the_wurtzite_phase": {"cell_A": [[9.556, 0.0, 0.0], [0.0, 11.035, 0.0], [0.0, 0.0, 9.931]], "fractional_positions": {"Al": "0.0028 0.0025 0.0011; 0.1684 0.2474 0.0032; 0.9980 0.1649 0.2517; 0.1612 0.4134 0.2496; 0.9945 0.0030 0.5004; 0.1584 0.2521 0.4977; 0.9982 0.1683 0.7506; 0.1588 0.4157 0.7537; 0.0041 0.5023 0.0001; 0.1650 0.7514 0.0018; 0.0011 0.6712 0.2508; 0.1580 0.9210 0.2474; 0.9935 0.4987 0.5040; 0.9949 0.6680 0.7565; 0.1615 0.9189 0.7596; 0.3309 0.0033 0.0077; 0.4963 0.2498 0.0084; 0.3301 0.1710 0.2422; 0.5035 0.4087 0.2526; 0.5068 0.2438 0.4924; 0.3303 0.4982 0.0067; 0.4926 0.7500 0.9959; 0.5039 0.9205 0.2530; 0.5153 0.7514 0.5069; 0.5018 0.9144 0.7519; 0.8345 0.2509 0.9970; 0.6699 0.1621 0.2534; 0.6745 0.9977 0.5028; 0.8329 0.2497 0.5047; 0.6724 0.1657 0.7483; 0.8364 0.4183 0.7535; 0.6639 0.4992 0.9978; 0.8402 0.7512 0.0015; 0.8370 0.9195 0.2518; 0.6722 0.5002 0.5075; 0.8360 0.7486 0.5027; 0.6753 0.6689 0.7556; 0.8407 0.9155 0.7485", "Sc": "0.3302 0.9966 0.4884; 0.4983 0.4042 0.7477; 0.3282 0.6745 0.2610; 0.3317 0.4928 0.4848; 0.3262 0.6727 0.7173; 0.6668 0.0014 0.9912; 0.8364 0.4137 0.2456; 0.6665 0.6700 0.2431", "N": "0.9979 0.0040 0.1913; 0.1579 0.2501 0.1958; 0.9954 0.1656 0.4445; 0.1426 0.4114 0.4375; 0.0060 0.0041 0.6905; 0.0011 0.1673 0.9396; 0.1648 0.4131 0.9440; 0.0131 0.5109 0.1885; 0.1527 0.7614 0.1930; 0.9997 0.5057 0.6954; 0.0006 0.6658 0.9443; 0.1677 0.9200 0.9479; 0.3313 0.9991 0.2102; 0.5057 0.2447 0.2013; 0.3299 0.1811 0.4424; 0.5207 0.4072 0.4461; 0.3335 0.1664 0.9763; 0.4956 0.4159 0.9544; 0.3331 0.4868 0.2062; 0.4960 0.7653 0.1847; 0.3498 0.6735 0.4700; 0.5177 0.9133 0.4438; 0.3192 0.4877 0.6919; 0.5207 0.7553 0.6972; 0.3280 0.6633 0.9507; 0.4842 0.9138 0.9388; 0.6694 0.9990 0.1999; 0.8331 0.2354 0.1868; 0.6736 0.1607 0.4447; 0.8323 0.4142 0.4556; 0.6705 0.9995 0.6995; 0.8346 0.2510 0.6961; 0.6641 0.1829 0.9354; 0.8366 0.4188 0.9479; 0.6562 0.4933 0.1858; 0.8465 0.7593 0.1908; 0.6745 0.6646 0.4527; 0.8384 0.9133 0.4458; 0.6767 0.5054 0.6998; 0.8391 0.7515 0.6927; 0.6691 0.6693 0.9500; 0.8494 0.9119 0.9368", "O": "0.1358 0.2636 0.6823; 0.9750 0.6526 0.4342; 0.1451 0.9345 0.4285; 0.1415 0.7622 0.7172; 0.3290 0.9584 0.6888; 0.5247 0.2366 0.6732"}}, "run_times": ["one phase's search with PET-MAD, and its r²SCAN+rVV10 relaxations in our DFT code, 6 runs (94 atoms): 826 to 2,755 s each on 8 vCPUs (AMD EPYC).", "one route's r²SCAN+rVV10 relaxations and elastic bands in our DFT code, with starts and steps from PET-MAD (94 atoms): 323 s on 8 vCPUs (AMD EPYC).", "r²SCAN+rVV10 single points in our DFT code, with a search for lower electronic states and Bader charges (94 atoms): 307 s on 16 vCPUs (AMD EPYC).", "the phases, bands and saddle relaxed again in r²SCAN, in our DFT code, with steps from PET-MAD (94 atoms): 134 s on 8 vCPUs (AMD EPYC).", "r²SCAN single points in our DFT code, with a search for lower electronic states (94 atoms): 82 s on 16 vCPUs (AMD EPYC).", "the phases, bands and saddle relaxed again in PBEsol, in our DFT code, with steps from PET-MAD (94 atoms): 115 s on 8 vCPUs (AMD EPYC).", "PBEsol single points in our DFT code, with a search for lower electronic states (94 atoms): 29 s on 16 vCPUs (AMD EPYC).", "the phases, bands and saddle relaxed again in LDA, in our DFT code, with steps from PET-MAD (94 atoms): 113 s on 8 vCPUs (AMD EPYC).", "LDA single points in our DFT code, with a search for lower electronic states (94 atoms): 27 s on 16 vCPUs (AMD EPYC).", "HSE06 single points in our DFT code, with a search for lower electronic states (94 atoms): 23 s on one H200."]}